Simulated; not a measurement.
{"formula": "Ca3PbH2", "space_group": "Cmcm", "property": "spin–orbit splittings at the band edges", "method": {"name": "r²SCAN with spin–orbit coupling", "program": "dft", "known_error": "In our tests on 11 semiconductors with no atom heavier than tellurium, r²SCAN's split-off energies were typically 5% under the measured ones (in Carrier and Wei, arXiv:cond-mat/0403409), while its gaps are usually too narrow, and its spin splittings have had only one test against measurement (Sakano et al., arXiv:1205.3005)."}, "notes": ["The bands, and so the gap, were made self-consistent with spin–orbit coupling, with no atom moved.", "The crystal has an inversion, which with time reversal keeps every level twofold, so no band's spins are split.", "The remaining notes are on the crystal's structure and ground state.", "The ground state's two gaps alone don't show whether spin–orbit coupling has inverted the bands.", "Without spin–orbit coupling, the gap in r²SCAN of a compound of Pb, Bi or Po can be far wider than the real one, as it is in PbTe and Bi₂Te₃.", "With spin–orbit coupling a gap in r²SCAN is usually too narrow, unless the bands are inverted, so it needn't be nearer the real one than the gap without."], "caution": "Some of these results are doubtful; see the notes after them.", "structure": {"cell": {"a": 8.887, "b": 11.415, "c": 5.265}, "sites": [["Ca", "4c", 0, 0.1084, 0.25], ["Ca", "8g", 0.2033, 0.3893, 0.25], ["Pb", "4c", 0, 0.6929, 0.25], ["H", "8e", 0.1515, 0, 0]], "relaxed_in": "r²SCAN", "starting_structure": "a measured one from the Crystallography Open Database"}, "values": {"r²SCAN_gap_without_the_coupling_eV": 0.37, "r²SCAN_gap_with_the_coupling_eV": 0.15, "valence_top_at": "Γ", "conduction_bottom_at": "Γ", "valence_spin_splitting_meV": 0, "valence_spin_splitting_coefficient_α_eV_Å": 0, "conduction_spin_splitting_meV": 0, "conduction_spin_splitting_coefficient_α_eV_Å": 0}, "ground_state": {"method": "r²SCAN", "program": "dft", "energy_above_hull_meV_per_atom": 0, "magnetic_order": "none"}, "notes_on_the_results": {"notes": ["In so narrow a gap the coupling may have inverted the bands, which this calculation doesn't check.", "Without the coupling, neither edge is a threefold level that lies clear of the other bands, so no split-off energy is given."]}, "run_times": {"this_property": ["r²SCAN+SOC single point with band energies (12 atoms, 54 k-points, with a search for the band edges over many further k-points): 13 s on 16 vCPUs (AMD EPYC)."]}}